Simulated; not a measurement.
{"formula": "Sc4InC2As", "space_group": "P-6m2", "property": "Bader charges", "method": {"name": "r²SCAN, with Bader's analysis of the density", "program": "our DFT code", "known_error": "In our tests on over 100 crystals, our DFT code's and VASP's mean charges of an element differed by 0.01 e in the median, and by about 0.3 e at most, in perchlorates, where our DFT code's match a calculation with all the electrons."}, "notes": ["A Bader charge is not an oxidation state: in a salt it's usually smaller, and in an alloy it also counts how the atoms share the space.", "Our own script averages the atoms' charges, and gives any maximum of the density on a bond between two like atoms of a non-metal or metalloid to those atoms.", "Electrons between the atoms, as in an electride, count as an atom's unless the density has a maximum there."], "values": {"mean_charges_e": {"Sc": 1.67, "In": -1.03, "C": -2.21, "As": -1.23}, "mean_basin_volumes_Å3": {"Sc": 10.7, "In": 34.2, "C": 18.0, "As": 26.6}}, "structure": {"cell": {"a": 3.366, "c": 14.232}, "sites": [["Sc", "2g", 0, 0, 0.3557], ["Sc", "2h", "1/3", "2/3", 0.1836], ["In", "1a", 0, 0, 0], ["C", "2i", "2/3", "1/3", 0.2687], ["As", "1d", "1/3", "2/3", 0.5]], "relaxed_in": "r²SCAN", "starting_structure": "a calculated one from the Open Quantum Materials Database"}, "ground_state": {"method": "r²SCAN", "program": "our DFT code", "energy_above_hull_meV_per_atom": 76, "magnetic_order": "none"}, "run_times": {"this_property": ["Our DFT code, r²SCAN single point with Bader charges (8 atoms, 900 k-points): 24 s on 4 vCPUs (AMD EPYC)."]}}